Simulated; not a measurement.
{"formula": "LiMoO2", "space_group": "C2/m", "property": "altermagnetism and spin splitting", "method": {"name": "r²SCAN+U (U = 2.7 eV on Mo)", "program": "dft", "known_error": "Its classing of a given order agreed with a second analysis for all 137 antiferromagnets in our tests, so it is as sure as the calculated order and structure."}, "notes": ["These values belong to the calculated collinear order, which may well not be the real one, and another order would have others.", "The remaining notes are on the crystal's structure and ground state.", "The gap in r²SCAN+U may be too narrow, but a U on Mo or W can also open a gap in a crystal that is really a metal.", "r²SCAN+U can choose the wrong magnetic order, or give one to a crystal that really has none."], "caution": "The crystal's structure or ground state is in some doubt; see the notes after the results.", "values": {"is_altermagnet": false, "largest_spin_moment_within_a_sphere_μB": 1.69}, "structure": {"cell": {"a": 5.376, "b": 3.006, "c": 5.342, "beta": 110.21}, "sites": [["Li", "2c", 0, 0, 0.5], ["Mo", "2b", 0, 0.5, 0], ["O", "4i", 0.2562, 0, 0.2428]], "relaxed_in": "r²SCAN+U (U = 2.7 eV on Mo)", "starting_structure": "a calculated one from the Materials Project"}, "ground_state": {"method": "r²SCAN+U", "program": "dft", "energy_above_hull_meV_per_atom": 0, "magnetic_order": "antiferromagnetic"}, "notes_on_the_results": {"notes": ["In the calculated order, spins are opposed in all of the Mo–Mo pairs at 3.01 Å and in half at 3.08 Å. The real crystal's pattern can be another.", "It isn't an altermagnet, since a translation takes one spin's atoms to the other's, which makes the two spins' bands the same at every k-point. None of the orders that were searched is one.", "The remaining notes are on the crystal's structure and ground state.", "The crystal's relaxation began in space group C2/m with 8 atoms in the primitive cell, and ended within 0.03 Å of a smaller cell in that group.", "The lowest calculated mixture of competing phases rests on the fitted energy of Mo, with which that metal's compounds are usually off by 0.1 eV for each of its atoms, and seldom by over 0.3. Alloys and other metal-rich compounds of Mo are left out in r²SCAN+U, and one of them might lower the mixture.", "In its magnetic order, a distortion shifts atoms by up to 0.08 Å, which is averaged out in the structure that is given.", "A U works against bonds between atoms of Mo or W, and favours moments in their place. In this crystal, atoms of Mo or W have moments, and their polyhedra share edges or faces. Not all such neighbours really bond. But if these do, their moments, their couplings and the gap may be false, and a form with shorter bonds may be more stable. An oxide may also seem much more stable than it is: of 36 with such moments, the U lowered the energy above the hull in 28, and by over 100 meV per atom in 11."]}}